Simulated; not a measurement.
{"reaction": "Ge(OEt)4 → Ge(OEt)3 + OEt", "what": "Loss of OEt from tetraethoxygermane as a radical, in the gas", "ligands": {"OEt": "ethoxo"}, "about": "Each species is calculated as one uncharged molecule in vacuum, in its lowest form found, whatever its form in a real solid, liquid or vapour. Molecules are chosen to fill series, and some have never been made.", "series": ["Loss of OEt from M(OEt)4 as a radical, in the gas", "Loss of X from GeX4 as a radical, in the gas", "Loss of OEt from Ge(OEt)Z3 as a radical, in the gas"], "method": {"program": "The DFT code, in Gaussian basis sets, with all electrons and scalar relativity (X2C).", "structures": "Shapes, conformers and spins were searched with the learned potential OrbMol-v2. The lowest few of each spin were then relaxed in PBE0-D3(BJ), which also gave the harmonic vibrations. That used x2c-TZVPPall on C and H, and the energies' basis on other atoms.", "energies": "Single points on those structures, each with a search for lower electronic states, in x2c-TZVPPall (quadruple zeta from K on) with added diffuse functions, and with no counterpoise correction. Open shells are unrestricted, and so is a singlet where that lowers it. Each species has the spin that is lowest in ωB97M-V, which is the main method. ωB97M(2) is a double hybrid.", "CCSD(T)": "On restricted Hartree–Fock orbitals, in x2c-TZVPPall, plus MP2's change on going to x2c-QZVPPall with added diffuse functions. Hf to Hg instead have cc-pwCVTZ-PP and cc-pwCVQZ-PP, with core potentials. The valence is correlated, with any shells just under it, and the rest is frozen. It isn't extrapolated to a complete basis.", "thermal_terms": "An ideal gas at 1 bar, of rigid rotors with PBE0-D3(BJ)'s unscaled harmonic vibrations. The entropy of modes under about 100 cm⁻¹ is damped by Grimme's formula. Only one conformer counts, so entropies and free energies of floppy molecules are rough. All the methods share these terms, and the spin–orbit shift.", "charges_and_bond_orders": "Intrinsic charges and spin populations come from the DFT code's own form of intrinsic atomic orbitals, and bond orders are Wiberg–Mayer indices in similar orbitals.", "spin_orbit_coupling": "Only degenerate radicals' first-order lowering is counted, from their PBE0 orbitals, or for a free atom from the DFT code's built-in PBE atom."}, "check_against_measurements": "This reaction counts as unchecked, as the check had too few cases like it. On 36 measured main-group bond enthalpies (nearly all to H, halogens or alkyls, and none of them to Ga or In), ωB97M-V is off by a mean of 10 kJ/mol (3.1%), and passes the marks that were set beforehand.", "check_of_the_search": "Of 139 random reactions that were searched again, with 2.5 times the effort and other random starts, 0 of 263 species and 2 of 32 saddles came out over 4 kJ/mol lower. The largest fall in a barrier was 41 kJ/mol (13%). The reaction enthalpies moved by a mean of 0.1 kJ/mol (0.04%). That leaves out 1 whose repeat hadn't ended.", "products_less_reactants": {"enthalpy_at_298_K_kJ_per_mol": {"ωB97M-V": 379.2, "PBE0-D3(BJ)": 359.3, "r²SCAN-D4": 349.9, "ωB97M(2)": 390.8, "CCSD(T)": 401.5}, "agreement": "The 5 values agree on its sign. They span 52 kJ/mol, or 14% of ωB97M-V's.", "its_parts_kJ_per_mol": {"ωB97M-V electronic energy": 396.6, "spin–orbit shift": 0.0, "PBE0-D3(BJ) zero-point energy": -21.1, "heating to 298 K": 3.7}, "PBE0-D3(BJ)_entropy_at_298_K_J_per_mol_K": 220, "ωB97M-V_Gibbs_energy_at_1_bar_kJ_per_mol": {"298 K": 313, "500 K": 268, "700 K": 222}, "D3(BJ)_dispersion's_part_of_PBE0's_value_kJ_per_mol": 18.0}, "the_broken_bond_in_PBE0-D3(BJ)": {"ligand": "OEt", "distances_Å": {"Ge–O": 1.752}, "bond_order": 0.78, "relaxed_force_constant_N_per_m": 402, "ligand's_intrinsic_charge_e": -0.41, "ligand's_Bader_charge_e": -0.62, "electronic_energy_to_part_the_unrelaxed_fragments_kJ_per_mol": 394, "their_relaxation_afterwards_kJ_per_mol": {"the rest": -10, "the ligand": -7}}, "ceilings_on_the_rate": {"method": "A rough ceiling, as no path was searched: the equilibrium constant, times the rate at which the two products would rejoin if every collision of hard spheres 5 Å across did so, and at most kT/h. A barrier to rejoining, a change of spin or the need to line up makes the real rate lower, perhaps by powers of ten. It's the forward rate alone, in the high-pressure limit, so a small molecule at a reactor's pressure can be far slower, and a surface far faster. The rates aren't checked against measurements, and an error of 10 kJ/mol changes one 8-fold at 300 °C. The methods share their entropies, whose error can be tenfold too, and isn't in the spread.", "200 °C": {"log10_of_the_rate_per_s": {"ωB97M-V": -20.4, "PBE0-D3(BJ)": -18.2, "r²SCAN-D4": -17.2, "ωB97M(2)": -21.7, "CCSD(T)": -22.9}, "spread_across_methods_in_powers_of_ten": 5.7, "in_ωB97M-V": {"set_by": "the products' parting", "ΔH_kJ_per_mol": 379, "log10_of_the_prefactor_of_exp(−ΔH/RT)_per_s": 21.4}}, "300 °C": {"log10_of_the_rate_per_s": {"ωB97M-V": -13.1, "PBE0-D3(BJ)": -11.3, "r²SCAN-D4": -10.5, "ωB97M(2)": -14.2, "CCSD(T)": -15.1}, "spread_across_methods_in_powers_of_ten": 4.7, "in_ωB97M-V": {"set_by": "the products' parting", "ΔH_kJ_per_mol": 378, "log10_of_the_prefactor_of_exp(−ΔH/RT)_per_s": 21.3}}, "400 °C": {"log10_of_the_rate_per_s": {"ωB97M-V": -8.0, "PBE0-D3(BJ)": -6.5, "r²SCAN-D4": -5.7, "ωB97M(2)": -8.9, "CCSD(T)": -9.7}, "spread_across_methods_in_powers_of_ten": 4.0, "in_ωB97M-V": {"set_by": "the products' parting", "ΔH_kJ_per_mol": 377, "log10_of_the_prefactor_of_exp(−ΔH/RT)_per_s": 21.3}}}, "species": [{"species": "Ge(OEt)4", "name": "tetraethoxygermane", "formula": "C8H20GeO4", "spin": "singlet", "starts_relaxed": {"by the learned potential": 68, "by DFT, until clearly higher": 2}, "in_PBE0-D3(BJ)": {"bonds_to_the_centre": [{"ligand": "OEt", "count": 4, "distances_Å": {"Ge–O": 1.752}, "bond_order": 0.78, "relaxed_force_constant_N_per_m": 402, "ligand's_intrinsic_charge_e": -0.41}], "angles_degrees": {"O–Ge–O": [106, 117]}, "centre's_charge_e": {"intrinsic": 1.63, "Bader": 2.48}, "dipole_moment_D": 0.06, "highest_filled_level_eV": -7.91, "orbital_gap_eV": 7.76, "zero_point_energy_kJ_per_mol": 744.1, "entropy_at_298_K_J_per_mol_K": 571, "strongest_harmonic_infrared_bands_[cm⁻¹,km/mol]": [[666, 173], [1100, 391], [1130, 527], [3042, 233], [3123, 145]], "atoms_Å": "Ge 0.000 0.000 0.000; C -1.976 -2.227 -1.523; C -0.792 -2.561 -0.645; O 0.233 -1.580 -0.719; H -2.458 -1.302 -1.198; H -1.663 -2.101 -2.561; H -2.718 -3.028 -1.479; H -1.113 -2.692 0.393; H -0.330 -3.497 -0.969; C -0.188 0.978 -3.213; C -0.391 1.858 -2.001; O -0.959 1.151 -0.907; H 0.204 1.566 -4.046; H -1.131 0.524 -3.521; H 0.523 0.175 -3.001; H 0.556 2.318 -1.701; H -1.093 2.664 -2.229; C 2.676 -0.603 1.888; C 2.718 -0.104 0.463; O 1.597 0.705 0.136; H 1.815 -1.256 2.051; H 2.607 0.232 2.587; H 3.579 -1.174 2.116; H 3.595 0.530 0.307; H 2.788 -0.946 -0.233; C -0.611 1.785 2.774; C -1.557 0.796 2.132; O -0.873 -0.273 1.493; H 0.037 1.286 3.495; H -1.174 2.564 3.293; H 0.020 2.267 2.024; H -2.192 0.329 2.890; H -2.212 1.304 1.418"}}, {"species": "Ge(OEt)3", "name": "triethoxogermanium", "formula": "C6H15GeO3", "spin": "doublet", "⟨S²⟩_in_ωB97M-V": 0.755, "starts_relaxed": {"by the learned potential": 72, "by DFT, until clearly higher": 3}, "in_PBE0-D3(BJ)": {"bonds_to_the_centre": [{"ligand": "OEt", "count": 3, "distances_Å": {"Ge–O": 1.777}, "bond_order": 0.84, "relaxed_force_constant_N_per_m": 340, "ligand's_intrinsic_charge_e": -0.39}], "angles_degrees": {"O–Ge–O": [107]}, "centre's_charge_e": {"intrinsic": 1.17, "Bader": 1.79}, "centre's_intrinsic_spin_population": 0.58, "dipole_moment_D": 0.67, "highest_filled_level_eV": -6.25, "orbital_gap_eV": 3.16, "zero_point_energy_kJ_per_mol": 553.9, "entropy_at_298_K_J_per_mol_K": 512, "strongest_harmonic_infrared_bands_[cm⁻¹,km/mol]": [[620, 177], [920, 115], [1088, 451], [1120, 239], [3017, 177]], "atoms_Å": "Ge 0.000 0.000 0.000; C 0.023 3.386 -1.222; C 0.530 2.078 -1.783; O -0.328 1.001 -1.431; H -0.993 3.581 -1.569; H 0.663 4.210 -1.547; H 0.018 3.357 -0.132; H 1.555 1.893 -1.441; H 0.560 2.111 -2.876; C -1.147 0.922 3.288; C 0.220 0.667 2.698; O 0.289 1.116 1.352; H -1.169 0.620 4.338; H -1.908 0.357 2.748; H -1.395 1.983 3.230; H 0.468 -0.399 2.771; H 0.989 1.213 3.252; C -3.296 -0.735 -1.246; C -2.205 -1.585 -0.637; O -1.502 -0.872 0.372; H -3.987 -0.393 -0.474; H -3.860 -1.314 -1.982; H -2.869 0.138 -1.742; H -1.521 -1.936 -1.419; H -2.627 -2.473 -0.160"}}, {"species": "OEt", "name": "ethoxyl radical", "formula": "C2H5O", "smiles": "CC[O]", "spin": "doublet", "⟨S²⟩_in_ωB97M-V": 0.754}], "run_times": ["search over shapes, conformers and spins, with the learned potential OrbMol-v2, 3 runs (8 to 33 atoms): 22 to 513 s each on 4 vCPUs (AMD EPYC).", "PBE0-D3(BJ) relaxations and vibrations, in the DFT code (33 atoms): 287 s on 16 vCPUs (AMD EPYC).", "single points in four functionals, with PBE0's charges and bond orders, in the DFT code (33 atoms): 103 s on 16 vCPUs (AMD EPYC).", "PBE0-D3(BJ) relaxations and vibrations, in the DFT code (25 atoms): 661 s on 8 vCPUs (AMD EPYC).", "single points in four functionals, with PBE0's charges and bond orders, in the DFT code (25 atoms): 95 s on 8 vCPUs (AMD EPYC).", "PBE0-D3(BJ) relaxations and vibrations, in the DFT code (8 atoms): 45 s on 4 vCPUs (AMD EPYC).", "single points in four functionals, with PBE0's charges and bond orders, in the DFT code (8 atoms): 31 s on 4 vCPUs (AMD EPYC).", "CCSD(T) in a triple-zeta basis, and MP2 in a quadruple-zeta one, in the DFT code, 2 runs (25 to 33 atoms): 54 to 69 s each on one H200.", "CCSD(T) in a triple-zeta basis, and MP2 in a quadruple-zeta one, in the DFT code (8 atoms): 27 s on 8 vCPUs (AMD EPYC).", "PBE0-D3(BJ) single points of the two unrelaxed fragments, in the DFT code (25 atoms): 8 s on 8 vCPUs (AMD EPYC)."]}